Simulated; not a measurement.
{"formula": "C22H20F12HgN4P2", "space_group": "P-1", "property": "spin–orbit splittings at the band edges", "method": {"name": "r²SCAN with spin–orbit coupling", "program": "dft", "known_error": "In our tests on 11 semiconductors with no atom heavier than tellurium, r²SCAN's split-off energies were typically 5% under the measured ones (in Carrier and Wei, arXiv:cond-mat/0403409), while its gaps are usually too narrow, and its spin splittings have had only one test against measurement (Sakano et al., arXiv:1205.3005)."}, "notes": ["The bands, and so the gap, were made self-consistent with spin–orbit coupling, with no atom moved.", "The crystal has an inversion, which with time reversal keeps every level twofold, so no band's spins are split.", "Coordinates of k are in the reciprocal axes of the conventional cell.", "The remaining notes are on the crystal's structure and ground state.", "In a crystal of molecules, the gap in r²SCAN+rVV10 was typically 35 to 45% narrower than by G₀W₀ in our tests."], "structure": {"cell": {"a": 8.283, "b": 9.363, "c": 9.555, "alpha": 62.85, "beta": 63.55, "gamma": 72.7}, "sites": [["N", "2i", 0.1995, 0.9922, 0.2115], ["N", "2i", 0.289, 0.1729, 0.9599], ["H", "2i", 0.027, 0.0689, 0.5647], ["H", "2i", 0.0506, 0.5113, 0.8311], ["H", "2i", 0.1822, 0.8113, 0.4458], ["H", "2i", 0.2203, 0.1332, 0.6424], ["H", "2i", 0.2373, 0.4276, 0.2155], ["H", "2i", 0.3053, 0.5947, 0.316], ["H", "2i", 0.3558, 0.0403, 0.3116], ["H", "2i", 0.3817, 0.3757, 0.7481], ["H", "2i", 0.4256, 0.1988, 0.7064], ["H", "2i", 0.4738, 0.2698, -0.0126], ["Hg", "1a", 0, 0, 0], ["C", "2i", 0.0249, 0.4415, 0.7802], ["C", "2i", 0.0498, 0.747, 0.3362], ["C", "2i", 0.0965, 0.8678, 0.3703], ["C", "2i", 0.1184, 0.2276, 0.677], ["C", "2i", 0.1379, 0.5253, 0.244], ["C", "2i", 0.1548, 0.3185, 0.7393], ["C", "2i", 0.1785, 0.0558, 0.0616], ["C", "2i", 0.1764, 0.62, 0.3003], ["C", "2i", 0.3244, 0.2702, 0.778], ["C", "2i", 0.3218, 0.0702, 0.2043], ["C", "2i", 0.3789, 0.1835, 0.0453], ["P", "2i", 0.3489, 0.7401, 0.7149], ["F", "2i", 0.131, 0.7466, 0.7816], ["F", "2i", 0.3375, 0.9157, 0.5653], ["F", "2i", 0.3225, 0.8287, 0.8371], ["F", "2i", 0.3591, 0.5655, 0.8632], ["F", "2i", 0.375, 0.6535, 0.5916], ["F", "2i", 0.435, 0.2625, 0.3526]], "relaxed_in": "r²SCAN+rVV10", "starting_structure": "a measured one from the Crystallography Open Database"}, "values": {"r²SCAN_gap_without_the_coupling_eV": 3.98, "r²SCAN_gap_with_the_coupling_eV": 3.93, "valence_top_at": "zone-boundary point k = (0, 0.5, 0.5)", "conduction_bottom_at": "zone-boundary point k = (0.5, 0.5, 0)", "valence_spin_splitting_meV": 0, "valence_spin_splitting_coefficient_α_eV_Å": 0, "conduction_spin_splitting_meV": 0, "conduction_spin_splitting_coefficient_α_eV_Å": 0}, "ground_state": {"method": "r²SCAN+rVV10", "program": "dft", "energy_above_hull_meV_per_atom": 183, "magnetic_order": "none"}, "notes_on_the_results": {"notes": ["Without the coupling, neither edge is a threefold level that lies clear of the other bands, so no split-off energy is given."]}, "run_times": {"this_property": ["r²SCAN single point, 2 runs (61 atoms): 18 s (3×3×3 k-mesh) and 32 s (80 k-points) on 16 vCPUs (Intel Xeon).", "r²SCAN single point with band energies, 3 runs (61 atoms, 3×3×3 k-mesh): from 9 s (bands at 15 k-points) to 43 s (bands at 97 k-points) on 16 vCPUs (AMD EPYC), summing to 69 s.", "r²SCAN+SOC single point with band energies (61 atoms, 3×3×3 k-mesh, with a search for the band edges over many further k-points): 1.9 min on 16 vCPUs (Intel Xeon).", "Together these used 62 vCPU-minutes."]}}